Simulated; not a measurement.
{"formula": "CuInTeS", "space_group": "Cc", "property": "spontaneous polarisation and its reversal", "method": {"name": "r²SCAN+rVV10, with a search for a non-polar structure from which the Berry phase could be followed, at 0 K", "program": "The DFT code, with our own scripts for that search", "known_error": "The error of these figures isn't known, since our tests against measurement counted no such run."}, "notes": ["Of six far references that were found, DFT was given only the one that a learned potential, PET-OMat, chose after relaxing each itself. No value here is the potential's.", "References were sought only in the crystal's primitive cell. An antipolar order that needs a larger cell wasn't tried, and could lie far lower, even below the crystal.", "The search can miss a real ferroelectric, as in our tests it did NaNO₂, which reverses by turning its groups.", "The values leave out spin–orbit coupling.", "The remaining notes are on the crystal's structure and ground state.", "r²SCAN+rVV10 puts Cu's and Ag's filled d levels too high, so such a compound's gap is typically 0.6 to 1.1 eV too narrow, and can close."], "caution": "Some of these results are doubtful; see the notes after them.", "values": {"spontaneous_polarisation_μC_per_cm2": null, "switching_barrier_upper_bound_meV_per_atom": null, "polar_well_depth_upper_bound_meV_per_atom": null, "ideal_switching_field_upper_bound_MV_per_cm": null}, "structure": {"cell": {"a": 8.259, "b": 8.261, "c": 7.165, "beta": 125.06}, "sites": [["Cu", "4a", 0, 0.0969, 0], ["In", "4a", 0.0433, 0.3608, 0.5004], ["Te", "4a", 0.379, 0.1437, 0.2488], ["S", "4a", 0.4136, 0.3882, 0.7514]], "relaxed_in": "r²SCAN+rVV10", "starting_structure": "a calculated one from the Open Quantum Materials Database"}, "ground_state": {"method": "r²SCAN+rVV10", "program": "dft", "energy_above_hull_meV_per_atom": 23, "magnetic_order": "none"}, "notes_on_the_results": {"notes": ["This run failed a check, so its figures are only in these notes, as calculated, and aren't given as values. The non-polar structure that was found is so distant that, without a firm path to it, it says little of the polar well.", "No polarisation or barrier is given. The reference is a non-polar structure halfway to the reversed crystal, but it has no gap, or one under 0.15 eV, in r²SCAN+rVV10 (whose gaps are usually too narrow). Each atom is taken straight to a nearby place of its kind in the reversed copy, so routes on which a group turns far, and most on which layers slide, aren't tried.", "Relaxed with its symmetry held, the reference has space group P-1, and came out 422 meV per atom above the crystal.", "With its own axes and origin, it has a = 5.2 Å, b = 6.207 Å, c = 6.369 Å, alpha = 109.18°, beta = 90.43° and gamma = 94.33°, with Cu at 2i (0.4619, 0.6046, 0.8684), In at 2i (0.242, 0.8499, 0.4959), Te at 1a (0, 0, 0), Te at 1c (0, 0.5, 0), S at 1d (0.5, 0, 0) and S at 1h (0.5, 0.5, 0.5).", "The reference lies so high that it says little of how firmly the crystal is polar, and no depth is given for the polar well.", "The search found only far references, which take a large shear, or a shift of over 1.2 Å for some atom or 0.56 Å as a root mean square. A real crystal may well not switch by so long a route."]}, "run_times": {"this_property": ["The learned potential PET-OMat, screening of polarisation-switching paths (8 atoms, 6 paths): 27 s on 4 vCPUs (AMD EPYC).", "r²SCAN+rVV10 relaxation, 5 runs (8 atoms): from 22 s (200 k-points, 11 steps) to 53 s (216 k-points, 11 steps) on 16 vCPUs, summing to 2.8 min.", "r²SCAN+rVV10 single point (8 atoms, 480 k-points): 13 s on 16 vCPUs (AMD EPYC).", "Together these used 50 vCPU-minutes."]}}